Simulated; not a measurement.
{"formula": "NdIr5", "space_group": "P6/mmm", "property": "Bader charges", "method": {"name": "r²SCAN, with Bader's analysis of the density", "program": "our DFT code", "known_error": "In our tests on ten compounds of lanthanides with 4f in the core, our DFT code's charge on the lanthanide was 0.03 to 0.08 e higher than VASP's, and no other element's differed by more."}, "notes": ["A Bader charge is not an oxidation state: in a salt it's usually smaller, and in an alloy it also counts how the atoms share the space.", "Our own script averages the atoms' charges, and gives any maximum of the density on a bond between two like atoms of a non-metal or metalloid to those atoms.", "Electrons between the atoms, as in an electride, count as an atom's unless the density has a maximum there.", "The values leave out spin–orbit coupling.", "The remaining notes are on the crystal's structure and ground state.", "Nd is calculated as trivalent, with its 4f electrons held in the core, so their moment and levels are left out. Its PAW file is pslibrary's, regenerated with an added f projector that was set by agreement with VASP.", "The ground state's values with spin–orbit coupling are our DFT code's without it, plus the changes that VASP finds in r²SCAN, since our DFT code can't add it with our PAW files that hold 4f electrons in the core."], "structure": {"cell": {"a": 5.314, "c": 4.306}, "sites": [["Nd", "1a", 0, 0, 0], ["Ir", "2c", "1/3", "2/3", 0], ["Ir", "3g", 0.5, 0, 0.5]], "relaxed_in": "r²SCAN", "starting_structure": "a measured one from the Crystallography Open Database"}, "values": {"mean_charges_e": {"Nd": 1.75, "Ir": -0.35}, "mean_basin_volumes_Å3": {"Nd": 17.6, "Ir": 17.5}}, "ground_state": {"method": "r²SCAN", "program": "our DFT code", "energy_above_hull_meV_per_atom": 91, "magnetic_order_without_4f_moments": "none"}, "run_times": {"this_property": ["Our DFT code, r²SCAN single point with Bader charges (6 atoms, 1,200 k-points): 21 s on 4 vCPUs (AMD EPYC)."]}}